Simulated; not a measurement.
{"formula": "MgMn2FeC", "space_group": "P4/mmm", "property": "magnetocrystalline anisotropy and orbital moments", "method": {"name": "r²SCAN with spin–orbit coupling, in the projected form, by second variation, summed by tetrahedra, without the spins' canting", "program": "dft", "known_error": "On 20 ferromagnetic metals in our tests, given their measured structures and orders, it had the measured easy direction for 16 and the anisotropy constant within a factor of two for 10, but another order can reverse its sign. r²SCAN has no unique form for spins that can tilt. On 60 random magnets with small cells, in the DFT code but with smearing, older PAW data and coarser k-meshes, the spin–orbit part in its multicollinear form, which we trust less, differed from the projected form's by a median of 21%, and had the other sign for 6."}, "notes": ["The anisotropy is for 0 K, and includes the dipolar energy. We haven't tested the orbital moments against measurements.", "The remaining notes are on the crystal's structure and ground state.", "r²SCAN puts the magnetic metals Cr, Fe and Co too low in energy beside many of their compounds, so one that has been made can seem unstable, most of all where that element is among its competing phases.", "A non-collinear magnetic order, of which none was calculated, may be lower.", "r²SCAN can give a metal moments that are too large, or that the real one lacks, and can choose the wrong order.", "r²SCAN's large moments on Mn made several metals' volumes over 5% too large in our tests."], "caution": "The crystal's structure or ground state is in some doubt; see the notes after the results.", "values": {"anisotropy_constant_MJ_per_m3": 0.42, "anisotropy_energy_meV_per_magnetic_atom": 0.055, "easy_axis": "[1 −1 0]", "hard_axis": "[−0.71 −0.71 1]", "direction_is_clear_of_the_k_point_error": true, "orbital_moments_μB": {"spins along [1 −1 0]": {"Mn": 0.013, "Fe": 0.044, "C": -0.003}, "spins along [0.64 0.64 1]": {"Mn": 0.011, "Fe": 0.048, "C": -0.002}}}, "structure": {"cell": {"a": 4.051, "c": 3.861}, "sites": [["Mg", "1a", 0, 0, 0], ["Mn", "2e", 0, 0.5, 0.5], ["Fe", "1c", 0.5, 0.5, 0], ["C", "1d", 0.5, 0.5, 0.5]], "relaxed_in": "r²SCAN", "starting_structure": "a calculated one from the Alexandria database"}, "ground_state": {"method": "r²SCAN", "program": "dft", "energy_above_hull_meV_per_atom": 53, "magnetic_order": "antiferromagnetic"}, "notes_on_the_results": {"notes": ["In the calculated order, spins are opposed in 1/4 of the Fe–Mn pairs at 2.80 Å and in 1/4 of the Mn–Mn pairs at 2.86 Å. The real crystal's pattern can be another.", "Spin–orbit coupling is added to the collinear state by second variation. In r²SCAN the spin moments within atomic spheres are Mg ±0.07; Mn ±3.00; Fe ±2.26; C ±0.16 and 0.00 μB. The magnetic atoms are taken to be those of Mn and Fe.", "The easiest direction is [1 −1 0]. Spins along [0.64 0.64 1] cost 0.055 meV per magnetic atom more, and along [−0.71 −0.71 1], the hardest, 0.096. The barrier between the first two is K = 0.42 MJ/m³, to within about 0.01 from the k-points and how they are summed. The order has less symmetry than the crystal, and this is for the domain whose spins are reversed by the shortest step along [0 1 −1] and kept by that along [011].", "In meV per magnetic atom, the energy along [0.64 0.64 1] less that along [1 −1 0] is made of +0.041 from spin–orbit coupling in second variation with smearing, +0.001 from removing the smearing and +0.014 from the dipolar fields between the atoms (without a sample's shape). Half the change in each element's spin–orbit energy is Mg −0.001, Mn −0.006, Fe +0.047, C +0.000. That splits what two elements cause together equally between them, and would add up to the first part if second order were exact.", "Orbital moments are means over a site's atoms, projected on orthogonalised (Löwdin) atomic orbitals, in second variation, and positive where parallel to the atom's spin.", "The dipolar part is summed over the spin density of the run without spin–orbit coupling. It leaves out each atom's field on itself, taking an atom to be all the points that lie nearest to it. With touching spheres as the atoms, it would be +0.012 meV per magnetic atom, in place of +0.014.", "In its projected form, r²SCAN sees the spin density only along the direction that is being tested, so a tilt of the spins away from that direction has no exchange field. Symmetry lets the spins cant when they lie along some of these directions. The projected form leaves out the energy of that canting, which can exceed the whole anisotropy, and reverse its sign.", "The finest k-mesh has 1,568 points. The directions' energies are summed on it by tetrahedra, which have no smearing but converge more slowly with the k-mesh. The density, the spin and orbital moments and the elements' shares have a Gaussian smearing of 0.1 eV. The PAW data and the cutoff, of 561 eV, are the defaults of the DFT code.", "The remaining notes are on the crystal's structure and ground state.", "In its magnetic order, a distortion strains the crystal by up to 0.9% and shifts atoms by up to 0.05 Å, which is averaged out in the structure that is given."]}, "run_times": {"this_property": ["r²SCAN single point (20 atoms, 196 k-points, spin-polarised): 75 s on 8 vCPUs (Intel Xeon).", "NumPy and SciPy, dipolar sum over the spin density: 14 s on 8 vCPUs (Intel Xeon).", "r²SCAN single point with force-theorem magnetic anisotropy, continued from the converged state (20 atoms, 196 k-points, 1,568-point k-mesh for the non-self-consistent bands, spin-polarised): 23 min on 8 vCPUs (Intel Xeon).", "Together these used 3.3 vCPU-hours."]}}